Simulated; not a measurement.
{"formula": "MgFeRhO4", "space_group": "P4_122", "property": "band gap and magnetic moments under pressure", "method": {"name": "r²SCAN+U (U = 2.5 eV on Fe), from cells of slightly less and more volume with the shape and atoms relaxed, at 0 K", "program": "dft", "known_error": "In our tests of r²SCAN on nine mostly stiff crystals without moments, the gap's dE/d ln V was on average 1.0 eV from the measured one and its dE/dP 7 meV per GPa, though a soft crystal's error per GPa can be many times that, and those tests say nothing of a magnet's slopes."}, "notes": ["The remaining notes are on the crystal's structure and ground state.", "In our tests on oxides, the gap in r²SCAN with a U missed measured ones by 0.5 eV on average, and was about as often too wide as too narrow.", "r²SCAN+U can choose the wrong magnetic order, or give one to a crystal that really has none."], "caution": "Some of these results are doubtful; see the notes after them.", "structure": {"cell": {"a": 5.995, "c": 8.524}, "sites": [["Mg", "4c", 0.2539, 0.2539, 0.375], ["Fe", "4a", 0, 0.2465, 0], ["Rh", "4b", 0.5, 0.2437, 0], ["O", "8d", 0.0126, 0.2464, 0.7612], ["O", "8d", 0.249, 0.4767, 0.99]], "relaxed_in": "r²SCAN+U (U = 2.5 eV on Fe)", "starting_structure": "a calculated one from the Open Quantum Materials Database"}, "values": {"gap_slope_with_pressure_meV_per_GPa": 0.3, "gap_slope_with_log_volume_eV": -0.06, "least_direct_gap_slope_with_log_volume_eV": -0.15, "log_moment_slope_with_log_volume": 0.04, "hydrostatic_bulk_modulus_GPa": 181}, "ground_state": {"method": "r²SCAN+U", "program": "dft", "energy_above_hull_meV_per_atom": 6, "band_gap_eV": 1.5, "magnetic_order": "antiferromagnetic"}, "notes_on_the_results": {"notes": ["With 2% less and more volume (steps of 0.02 in ln V), and the shape and atoms relaxed, in the same magnetic order, the pressure changes by +3.78 and −3.46 GPa, which is a bulk modulus of 181 GPa. Each 1% of volume changes a by 0.35% and c by 0.29%.", "The r²SCAN+U gap changes by +1 meV when squeezed and by −2 meV when stretched, so dE/d ln V is −0.06 eV and dE/dP is 0.3 meV per GPa.", "The least direct gap changes by +3 meV when squeezed and by −3 meV when stretched, so its dE/d ln V is −0.15 eV and its dE/dP is 0.8 meV per GPa.", "The integral of the spin density's size, which is 0.71 μB per atom, changes by −0.07% when squeezed and by +0.07% when stretched, so d ln m/d ln V is 0.04.", "A slope of under 1 eV in the volume is within the method's error, so even its sign is unsure."]}, "run_times": {"this_property": ["r²SCAN+U relaxation in a fixed cell, 5 runs (56 atoms, 5×5×5 k-mesh, spin-polarised): from 1.8 min (2 steps) to 6.0 min (4 steps) on 16 vCPUs (Intel Xeon), summing to 20 min.", "r²SCAN+U single point with band energies, 3 runs (56 atoms, 5×5×5 k-mesh, bands at 26 k-points, spin-polarised): 2.4 to 2.8 min each on 16 vCPUs (Intel Xeon), summing to 7.8 min.", "Together these used 7.5 vCPU-hours."]}}